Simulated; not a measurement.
{"formula": "Mg3Sb2", "space_group": "P-3m1", "property": "point defect", "of": {"defect": "Li on Mg's site", "site": ["Mg", "1a", 0, 0, 0]}, "method": {"name": "DD-RSH-CAM supercell at one k-point, with the atoms held where r²SCAN+rVV10 left them after a search in PBEsol, and corrected for its size", "program": "VASP 6.6.1, with our DFT code for the band gap and the permittivities, and pydefect 0.10.1 for the correction", "known_error": "Four deep acceptors' levels were 0.4 to 1.2 eV deeper than measured."}, "notes": ["Only the nearest neighbours are listed, so longer bonds may be left out.", "A shallow level's depth isn't the hybrid's own, since the model takes its mass and permittivity from the study in r²SCAN.", "The remaining notes are on the crystal's structure and ground state.", "A real form can lie above another if it is made at high pressure or temperature. DFT can also misrank two forms, as r²SCAN puts rutile above anatase, and hcp Co above bcc.", "Without spin–orbit coupling, a narrow gap in r²SCAN+rVV10 of a compound of Sb, Te, Hg or Tl can be too wide as well as too narrow.", "With spin–orbit coupling a gap in r²SCAN+rVV10 is usually too narrow, so it needn't be nearer the real one than the gap without."], "caution": "Some of these results are doubtful; see the notes after them.", "values": {"host_band_gap_eV": 0.62, "stable_charges": [0, -1], "transition_levels": [{"charges": "0/-1", "above_valence_band_eV": 0.0, "below_conduction_band_eV": 0.62, "kind": "shallow acceptor"}]}, "structure": {"cell": {"a": 4.554, "c": 7.216}, "sites": [["Mg", "1a", 0, 0, 0], ["Mg", "2d", "1/3", "2/3", 0.3666], ["Sb", "2d", "1/3", "2/3", 0.7721]], "relaxed_in": "r²SCAN+rVV10", "starting_structure": "a measured one from the Crystallography Open Database"}, "ground_state": {"method": "r²SCAN+rVV10", "program": "our DFT code", "energy_above_hull_meV_per_atom": 7, "magnetic_order": "none"}, "notes_on_the_results": {"notes": ["Charges from +1 to −1 were calculated, in a supercell of 50 atoms whose images lie 10.7 Å apart. There, at one mean-value k-point, away from Γ, VASP relaxed nine defect structures with PBEsol, and then, with r²SCAN+rVV10, the best at each charge that the defect held. A relaxation stops, often at its first step in the second functional, once it is predicted to gain under 4 meV more in the first or 8 meV in the second, and that gain is counted. One that runs out of steps may have up to 50 meV left. The size correction (after Kumagai and Oba) uses a static permittivity of 25 to 27 by axis. Of two sites it is on the one that is lowest at a charge of −1, by 0.12 eV in PBEsol. Its other charges were started only there, and on another site its levels may differ.", "VASP then ran DD-RSH-CAM on two of the defect's structures and on the perfect cell, with the atoms held. Those are the states that were stable in r²SCAN or might become so, and the hybrid hasn't tested any other charge. The valence-band top is the perfect cell's highest level, moved by r²SCAN's step from its k-point to the true top, and the gap of 0.6 eV is DD-RSH-CAM's by our DFT code. These values leave out spin–orbit coupling, which narrows the ground state's gap by 0.12 eV. DD-RSH-CAM's share of exact exchange falls from 100% at short range to 9% at long range, which is the inverse of the crystal's electronic permittivity, and is half way between at 0.4 Å.", "As the Fermi level rises through the gap, the defect's charge goes from 0 to −1. (0/−1) is shallow: no deeper state of its hole was found, and a hydrogen-like model with a calculated band mass of 0.26 free-electron masses binds it by under 0.01 eV. No positive state was found to be stable in the gap.", "Counting from the valence-band top, the study from r²SCAN+rVV10's energies, in HSE06's gap of 0.6 eV, has (0/−1) shallow, under 0.01 eV from the valence-band top by a hydrogen-like model.", "At a charge of −1, it has 6 Sb at 3.13 to 3.16 Å and 6 Mg at 3.65 to 3.70 Å, where Mg had 6 Sb at 3.10 Å and 6 Mg at 3.73 Å.", "In DD-RSH-CAM some of the charge is in a band at a charge of 0, so that state is left out.", "These further numbers aren't settled. A state at a charge of 0 isn't counted, since some of the charge is in a band. If it is counted, then by DD-RSH-CAM's own states, at 0 and −1, (0/−1) lies 0.01 eV inside the valence band. The energy of so spread a hole depends on the cell. At its one k-point, the perfect crystal's highest filled level lies 0.25 eV below the valence-band top, and the hole gains up to 0.15 eV by exchange with itself.", "The remaining notes are on the crystal's structure and ground state.", "The crystal lies 7 meV per atom above another structure of this formula, one from the Materials Project in space group Ia-3."]}, "run_times": {"this_property": ["Our DFT code, r²SCAN DFPT permittivity and Born charges with their ground state (5 atoms, 144 k-points, 1,152-point k-mesh for the density and further k-points of its own for the field's response): 1.8 min on 4 vCPUs (AMD EPYC).", "Our DFT code, RPA@r²SCAN dielectric matrix at one q-point with its ground state (5 atoms, 9 k-points, 1,163 empty bands, 150 eV screening cutoff): 12 s on 16 vCPUs (AMD EPYC).", "Our DFT code, DD-RSH-CAM single point (5 atoms, 144 k-points): 24 s on 16 vCPUs (AMD EPYC).", "Our DFT code, DD-RSH-CAM's screened stand-in single point with band energies (5 atoms, 144 k-points, bands at 2 k-points): 30 s on 16 vCPUs (AMD EPYC).", "Our DFT code, r²SCAN single point, 2 runs (5 atoms): 3 s (100 k-points) and 4 s (320 k-points) on 4 vCPUs (AMD EPYC).", "Our DFT code, r²SCAN single point with band energies, 4 runs (5 atoms): from 4 s (240 k-points, bands at 12 k-points) to 7 s (240 k-points, bands at 118 k-points) on 4 vCPUs (AMD EPYC), summing to 23 s.", "Our DFT code, HSE06 single point with band energies (5 atoms, 144 k-points, bands at 2 k-points): 33 s on 16 vCPUs (AMD EPYC).", "Our DFT code, r²SCAN DFPT Γ-point phonons, permittivity and Born charges with their ground state (5 atoms, 144 k-points, 1,152-point k-mesh for the density and further k-points of its own for the field's response): 46 s on 16 vCPUs (AMD EPYC).", "pydefect, finite-size charge corrections, 9 runs: 1 to 4 s each on 4 vCPUs (AMD EPYC), summing to 22 s.", "Its runs, timed or not, include those on the perfect crystal, and the semilocal search for the defect's structures."]}}